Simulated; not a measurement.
{"fragment": "AlHF2", "formula": "AlHF2", "face": "CoAl(110)", "about": "Part of a network of reactions for the thermal atomic layer deposition of CoAl on itself. The slab was cut from the crystal at rev-vdW-DF2's lattice (a = 2.839 Å), and is 6.2 Å thick, with its lowest 50% of atoms held and Al and Co outermost. It's the face that NiAl and RhAl have lowest in rev-vdW-DF2, and its surface energy is 5% above that of CoAl's own lowest, (210), at the middle of the film's range of chemical potentials. In rev-vdW-DF2's tests of this slab with Cl, CO and an adatom, a finer k-mesh than the energies' moved an energy of adsorption by up to 0.02 eV (0.8%), a wider cell (where the site was the same) by 0.006 eV (0.3%), and more held layers by 0.04 eV (1.9%), where the percentages are of those energies' mean size. The clean slab has no moment in rev-vdW-DF2, but r²SCAN+rVV10 has a magnetic state that is 41 meV an atom lower, which isn't used.", "method": "Plane-wave PAW DFT. rev-vdW-DF2 made the structures and vibrations, from starts that learned potentials proposed, and r²SCAN+rVV10, optB88-vdW and RPBE are single points on those structures. optB88-vdW is close kin to rev-vdW-DF2, so their agreement shows little, and RPBE has no dispersion, so it binds large fragments too weakly. A star marks what is adsorbed. Each fragment is alone in its cell on a clean face, where a film that grows is crowded and rough. Energies are electronic, with no zero-point energy unless they say so. The slab is Al32Co32, with its lowest 32 atoms held, in a cell of 0.91 nm² by 22.5 Å, with a dipole correction. Its k-mesh is 2×2 shifted for structures and 3×3 shifted for energies, which are extrapolated from a Gaussian smearing of 0.2 eV. Each energy had a search for lower electronic states. rev-vdW-DF2's also tested for a magnet, and the other methods have spin only where it found one. Free molecules and solids were relaxed in rev-vdW-DF2 too, in cells and meshes of their own, and each method has one cutoff for them and the slab. Atoms count as bonded within 1.22 times the sum of their covalent radii plus 0.1 Å, and hollows of different stacking aren't told apart. Wavenumbers are with the slab held still, so by the reduced mass the stretch of a bond to one of its atoms is too low, by up to about half where that atom is much the lighter.", "search": "The learned potential PET-MAD relaxed 112 starts, which were made by docking it at random sites. It then tried 64 changes to the lowest. Another learned potential relaxed 144 more starts. DFT relaxed 2 of the proposed structures.", "known_errors": ["Against 9 binding energies of H, O and small molecules on Ru, Rh and Ir, derived from measurements, the mean absolute error was 0.33 eV (29% of the mean size) in rev-vdW-DF2, 0.49 (43%) in r²SCAN+rVV10, 0.33 (29%) in optB88-vdW and 0.29 (25%) in RPBE. In rev-vdW-DF2, all of them were too strong. RPBE's error is mostly that of NH₃ and two alkanes, which it binds too weakly or not at all. In rev-vdW-DF2, 7 differences between them of over 0.2 eV (0.61 on average) were 25% off, and 100% had the right sign. So rev-vdW-DF2 missed our pass mark (0.2 eV and 25%, with differences under 50% off and 85% right in sign). Trends between faces are barely tested. No measured case had a halogen, a precursor or a large ligand, or was on Mo or a compound.", "In all 26 whole reactions that were checked against tabulated enthalpies (of metal halides, carbonyls and RuO₄), all four methods put the way from the gaseous precursor to the film too far uphill, by a mean 1.6 to 1.9 eV a molecule (47% to 57% of the mean size). Their spread doesn't show this error, and how it's shared among the steps is unknown.", "A random 75 early fragments were searched again, about three times as hard and from another seed. In rev-vdW-DF2 that found a state over 0.1 eV lower (3% of a mean formation energy) in 6 of them, by at most 0.8 eV. The larger ones among them had had about 50 to 65 starts on PET-MAD, where later ones have 112."], "first_starts_that_became_something_else_on_PET-MAD": {"AlF2* + H*": 27}, "adsorption_energy_eV": {"reaction": "AlHF2(g) → AlHF2*", "rev-vdW-DF2": -2.66, "r²SCAN+rVV10": -3.05, "optB88-vdW": -2.59, "RPBE": -2.07, "range": "0.98 eV, 38% of their mean size (0.46 eV without RPBE)", "signs": "agree"}, "formation_energy_eV": {"reaction": "Al(solid) + 2 HF(g) → AlHF2* + 0.5 H2(g)", "rev-vdW-DF2": -4.87, "r²SCAN+rVV10": -5.22, "optB88-vdW": -5.09, "RPBE": -4.15, "range": "1.07 eV, 22% of their mean size (0.35 eV without RPBE)", "signs": "agree"}, "desorption": {"about": "Whole, by detailed balance with an ideal gas, assuming that every collision sticks with no barrier, on 15 sites a nm². It may react sooner. The adsorbate's atoms vibrate harmonically on a rigid slab, with imaginary modes and those under 50 cm⁻¹ raised to that, which understates the entropy of what is loosely bound.", "°C": [200, 300, 400], "rev-vdW-DF2_zero_point_change_on_adsorbing_eV": 0.02, "free_energy_of_adsorption_at_10_Pa_eV": {"rev-vdW-DF2": [-1.38, -1.13, -0.88], "r²SCAN+rVV10": [-1.78, -1.52, -1.27], "optB88-vdW": [-1.32, -1.07, -0.81], "RPBE": [-0.79, -0.54, -0.29]}, "log10_rate_constant_per_s": {"rev-vdW-DF2": [-10.7, -6.0, -2.7], "r²SCAN+rVV10": [-14.9, -9.4, -5.6], "optB88-vdW": [-10.1, -5.4, -2.2], "RPBE": [-4.5, -0.8, 1.8], "range": [10.4, 8.6, 7.4], "range_without_RPBE": [4.8, 4.0, 3.4]}}, "in_rev-vdW-DF2": {"bonded": "Al to 2 Al and 2 Co; F to 1 Al; H to 1 Co", "bonds_to_the_slab_Å": {"Al1–Co(s)": [2.42, 2.44], "Al1–Al(s)": [2.68, 2.86], "F3–Al(s)": [1.96], "H4–Co(s)": [1.53]}, "own_bonds_Å": {"Al1–F2": 1.66, "Al1–F3": 1.79, "Al1–H4": 1.98}, "bader_charge_e": -0.04, "bader_charges_e": {"Al1": 2.15, "F2": -0.87, "F3": -0.94, "H4": -0.37}, "work_function_eV": {"clean": 5.0, "with_it": 5.64}, "d_band_centre_of_the_bonded_atoms_when_clean_eV": -0.72, "largest_move_of_a_slab_atom_Å": 0.17, "wavenumbers_cm-1": "78 90 136 183 194 221 308 313 541 666 823 1772", "structure_Å": "Al1 0.00 0.00 1.83; F2 0.62 -0.50 3.29; F3 -1.43 1.05 2.07; H4 1.11 1.57 1.37; Al(s) -1.66 1.22 0.13; Al(s) 1.77 -1.20 -0.07; Co(s) 0.93 1.16 -0.09; Co(s) -0.71 -1.14 -0.18"}, "run_times": ["a search for a fragment's poses with the learned potential PET-MAD (68 atoms): 400 s on 16 vCPUs (AMD EPYC).", "relaxations with a learned potential, and not DFT (68 atoms): 16 s on one shared H100.", "rev-vdW-DF2 relaxation of a slab, 3 runs (64 to 68 atoms): 17 to 104 s each on 16 vCPUs (AMD EPYC, Intel Xeon).", "rev-vdW-DF2 single point on a slab, with a search for lower electronic states, 3 runs (64 to 68 atoms): 11 to 308 s each on 16 vCPUs (AMD EPYC).", "r²SCAN+rVV10 single point on a slab, with a search for lower electronic states, 2 runs (64 to 68 atoms): 62 to 86 s each on 16 vCPUs (AMD EPYC).", "optB88-vdW single point on a slab, with a search for lower electronic states, 2 runs (64 to 68 atoms): 23 to 27 s each on 16 vCPUs (AMD EPYC).", "RPBE single point on a slab, with a search for lower electronic states, 2 runs (64 to 68 atoms): 15 to 20 s each on 16 vCPUs (AMD EPYC).", "rev-vdW-DF2 force constants of an adsorbate by finite differences in the DFT code (68 atoms): 278 s on 16 vCPUs (AMD EPYC)."]}